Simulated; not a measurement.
{"formula": "Dy4GaSbS9", "space_group": "Aea2", "property": "relaxed structure and ground state", "method": {"name": "vdW-DF3-opt2", "program": "VASP 6.6.1", "in_general": "The crystal is relaxed with density functional theory in VASP, a plane-wave PAW code, using vdW-DF3-opt2, a nonlocal van der Waals functional, with spin. DFT starts from a learned potential's guess (PET-MAD or PET-OMat) where that lies near the starting structure, and from the starting structure too where the guess goes far. A few collinear magnetic orders are tried wherever a moment survives, and the relaxation keeps the starting symmetry unless such an order lowers it. All this is at 0 K, for perfectly ordered crystals, without zero-point energy, spin–orbit coupling or a Hubbard U. VASP gives the energies, forces and stresses, and our own optimiser moves the atoms and the cell, with the stress corrected for the finite cutoff.", "caveats": ["Holding 4f in the core can leave false steps in formation energy against La and Lu, which keep it in the valence. We haven't measured them in vdW-DF3-opt2. A frozen 4f shell overstates the lanthanides' contraction. In our r²SCAN tests against measured cells, insulators' volumes were typically 2% too large with Pr or Nd and 1 to 2% too small with Dy to Tm, against 0.5% too large with Y, La or Lu.", "Our PAW files hold the 4f electrons of Dy in the core, as those of a trivalent ion, so its 4f moments and levels are left out unless a method treats that shell by name."]}, "notes": ["Dy is calculated as trivalent, with its 4f electrons held in the core, so their moment and levels are left out.", "Holding 4f in the core can leave false steps in formation energy against La and Lu, which keep it in the valence. We haven't measured them in vdW-DF3-opt2. A frozen 4f shell overstates the lanthanides' contraction. In our r²SCAN tests against measured cells, insulators' volumes were typically 2% too large with Pr or Nd and 1 to 2% too small with Dy to Tm, against 0.5% too large with Y, La or Lu."], "structure": {"cell": {"a": 13.432, "b": 13.72, "c": 13.944}, "sites": [["Dy", "8b", 0.1014, 0.1725, 0], ["Dy", "8b", 0.1026, 0.1089, 0.4509], ["Dy", "8b", 0.1845, 0.1661, 0.7186], ["Dy", "8b", 0.1855, 0.3908, 0.4913], ["Ga", "8b", 0.0908, 0.3949, 0.227], ["Sb", "8b", 0.114, 0.4179, 0.7587], ["S", "4a", 0, 0, 0.0082], ["S", "4a", 0, 0, 0.6301], ["S", "8b", 0.012, 0.1967, 0.8214], ["S", "8b", 0.0672, 0.2532, 0.5762], ["S", "8b", 0.0822, 0.0962, 0.2524], ["S", "8b", 0.1004, 0.4079, 0.9362], ["S", "8b", 0.1915, 0.3007, 0.1311], ["S", "8b", 0.1966, 0.4899, 0.3174], ["S", "8b", 0.2429, 0.2336, 0.3857], ["S", "8b", 0.2478, 0.0571, 0.0713]], "relaxed_in": "vdW-DF3-opt2", "starting_structure": "a measured one from the Crystallography Open Database", "before_relaxation": {"space_group": "Aea2", "cell": {"a": 13.476, "b": 13.81, "c": 14.011}, "sites": [["Dy", "8b", 0.1007, 0.1714, 0], ["Dy", "8b", 0.1037, 0.1111, 0.448], ["Dy", "8b", 0.183, 0.1655, 0.717], ["Dy", "8b", 0.1869, 0.3905, 0.4901], ["Ga", "8b", 0.0917, 0.3945, 0.2268], ["Sb", "8b", 0.113, 0.4199, 0.7597], ["S", "4a", 0, 0, 0.0085], ["S", "4a", 0, 0, 0.6344], ["S", "8b", 0.0104, 0.1956, 0.8212], ["S", "8b", 0.0681, 0.2534, 0.5738], ["S", "8b", 0.0818, 0.0944, 0.2499], ["S", "8b", 0.0991, 0.4103, 0.9335], ["S", "8b", 0.1902, 0.301, 0.1311], ["S", "8b", 0.1966, 0.4888, 0.3156], ["S", "8b", 0.2453, 0.2338, 0.3845], ["S", "8b", 0.2485, 0.0574, 0.0693]]}}, "values": {"volume_Å3_per_atom": 21.41, "density_g_per_cm3": 5.84, "formation_energy_eV_per_atom": -1.667, "band_gap_eV": 2.11, "least_direct_gap_eV": 2.18, "magnetic_order_without_4f_moments": "none"}, "measured": ["Measured at an unlisted temperature: a = 13.476 Å, b = 13.810 Å and c = 14.011 Å (Chen et al., Journal of the American Chemical Society, 2011; COD 4105843). The relaxed volume is 1.4% smaller. In the measured cell, the relaxed fractional coordinates put every atom within 0.08 Å of its measured place."], "notes_on_the_results": {"notes": ["Relaxed Dy₄GaSbS₉: space group Aea2, 60 atoms in the primitive cell, 21.41 Å³ per atom, 5.84 g/cm³", "Neighbours: Dy1 has 7 S (6 at 2.70 to 2.81 and 1 at 3.35 Å) [1 more S at 3.68 Å]. Dy2 has 7 S (6 at 2.68 to 2.79 and 1 at 3.22 Å) [2 more S at 3.57 to 3.66 Å]. Dy3 has 8 S (6 at 2.69 to 2.80 and 2 at 3.31 to 3.58 Å). Dy4 has 7 S at 2.67 to 2.99 Å [1 more S at 3.75 Å]. Ga has 4 S (1 at 2.28, 2 at 2.30 and 1 at 2.32 Å) [GaS₄ tetrahedron, angles 106 to 112°]. Sb has 4 S (2 at 2.49, 1 at 2.64 and 1 at 2.85 Å) [SbS₄, all to one side, with angles of 78 to 158°]. S1 has 4 Dy (2 at 2.73 and 2 at 2.92 Å). S2 has 2 Ga at 2.32 Å (109° apart) and 4 Dy (2 at 3.22 and 2 at 3.58 Å). S3 has 1 Ga at 2.28 Å and 2 Dy at 2.76 and 2.78 Å. S4 and S9 have 4 Dy at 2.68 to 2.80 Å. S5 has 2 Sb at 2.49 and 2.64 Å and 2 Dy at 2.79 and 3.31 Å. S6 has 1 Sb at 2.49 Å and 4 Dy (3 at 2.75 to 2.99 and 1 at 3.35 Å). S7 has 1 Ga at 2.30 Å and 3 Dy (1 at 2.77, 1 at 2.81 and 1 at 2.84 Å). S8 has 1 Ga at 2.30 Å, 2 Dy at 2.78 and 2.79 Å and 1 Sb at 2.85 Å. S10 has 4 Dy (1 at 2.67, 1 at 2.70 and 2 at 2.71 Å). The shortest Dy–Sb distance is 3.63 Å, Ga–Ga 3.78 Å, Dy–Ga 3.79 Å, Sb–Sb 3.80 Å and Dy–Dy 3.95 Å.", "Formation energy: −1.667 eV per atom, from hcp Dy (space group P6_3/mmc), α-Ga (space group Cmce), rhombohedral Sb (space group R-3m) and orthorhombic S₈ (space group Fddd).", "Magnetism: no moments survive from a start with parallel spins. Dy's 4f moment is left out, since its 4f electrons are held in the core.", "Band gap (vdW-DF3-opt2): 2.11 eV, indirect, from a point near k = (0.33, 0, 0) to the zone-boundary point k = (0, 0, 1). The least direct gap is 2.18 eV, at a point near k = (0.33, 0, 0). Here k is in the reciprocal axes of the conventional cell."]}, "run_times": {"this_calculation": ["The learned potential PET-OMat, first guess at the structure, which DFT may not use (60 atoms): 9 s on 4 vCPUs (Intel Xeon).", "VASP, vdW-DF3-opt2 single point, 2 runs (60 atoms): 7.5 min (4 k-points, spin-polarised, light settings) and 11 min (3×3×3 k-mesh) on 32 vCPUs (AMD EPYC).", "The learned potential PET-OMat, finite-difference Hessian to precondition DFT's relaxation (60 atoms): 15 s on 4 vCPUs (Intel Xeon).", "VASP, vdW-DF3-opt2 relaxation (60 atoms, 4 k-points, 4 steps): 25 min on 32 vCPUs (Intel Xeon).", "VASP, vdW-DF3-opt2 single point with band energies (60 atoms, 8 k-points, bands at 73 k-points): 74 min on 32 vCPUs (AMD EPYC).", "Together these used 63 vCPU-hours."]}}